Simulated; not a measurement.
{"formula": "TeO3", "space_group": "P6_322", "property": "electric field gradients and quadrupole couplings", "method": {"name": "r²SCAN", "program": "dft", "known_error": "In our tests on 74 crystals, 83 quadrupole couplings of various elements lay typically 10% from the measured ones, and within 25% four times in five, though small ones can be far off."}, "notes": ["The gradients are for atoms at rest. Vzz is the tensor's principal value of largest size. A coupling is the size of eQVzz/h, for the isotope's tabulated quadrupole moment Q (Stone, IAEA, INDC(NDS)-0833, 2021).", "Spin–orbit coupling is left out, which can move the gradients at and beside Te. In our tests it moved some heavy elements' by next to nothing, and Bi's in Bi₂Se₃ by over half."], "structure": {"cell": {"a": 4.77, "c": 4.45}, "sites": [["Te", "2c", "1/3", "2/3", 0.25], ["O", "6g", 0.3395, 0, 0]], "relaxed_in": "r²SCAN", "starting_structure": "a calculated one from the Open Quantum Materials Database"}, "values": {"sites": {"Te": {"Vzz_1e21_V_per_m2": -4.92, "asymmetry": 0.0}, "O": {"Vzz_1e21_V_per_m2": 16.9, "asymmetry": 0.58, "Vzz_axis": "at 23° to its shortest bond (to Te)", "isotope": "17O", "quadrupole_coupling_size_MHz": 10.5, "highest_NQR_line_MHz": 2.97}}}, "ground_state": {"method": "r²SCAN", "program": "dft", "energy_above_hull_meV_per_atom": 76, "magnetic_order": "none"}, "notes_on_the_results": {"notes": ["By Löwdin's projections, O's p orbital along the axis of Vzz holds 1.41 electrons, and the two across it 1.82 each on average. These counts move charge from anions to cations, so they compare only between sites with like neighbours, and to about 0.03 electron. In our tests such counts followed large changes of a gradient, but not always those of about 10%.", "The remaining notes are on the crystal's structure and ground state.", "The crystal lies 76 meV per atom above another structure of this formula, a measured one (COD 7035629) in space group R-3c.", "At its size, the gap in r²SCAN is typically 20 to 40% too narrow, by our tests, and can be under half the real one."]}, "run_times": {"this_property": ["r²SCAN single point with electric field gradients (8 atoms, 576 k-points): 7 s on 4 vCPUs (AMD EPYC).", "r²SCAN single point (8 atoms, 576 k-points): 8 s on 4 vCPUs (AMD EPYC).", "Together these used 60 vCPU-seconds."]}}